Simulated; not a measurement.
{"formula": "MnNi5Rh4", "space_group": "C2/m", "property": "electric field gradients and quadrupole couplings", "method": {"name": "r²SCAN", "program": "our DFT code", "known_error": "In our tests on 74 crystals, none a known magnet or with a U, 83 quadrupole couplings lay typically 10% from the measured ones, but small ones can be far off, and in four salts with nearly degenerate d orbitals Fe's Mössbauer splittings were mostly 1.6 to 3 times too large."}, "notes": ["The gradients are for atoms at rest. Vzz is the tensor's principal value of largest size. A coupling is the size of eQVzz/h, for the isotope's tabulated quadrupole moment Q (Stone, IAEA, INDC(NDS)-0833, 2021). A site's number counts its element's sites in the structure's order.", "The gradients are those of the magnetic state, whose order, uneven filling of the orbitals or slight distortion can give a site a gradient or an asymmetry that the structure's symmetry forbids. Where it makes a site's atoms differ, the largest is given. An NQR line leaves out the hyperfine field of that order, which would split it.", "The remaining notes are on the crystal's structure and ground state.", "r²SCAN can give a metal moments that are too large, or that the real one lacks, and can choose the wrong order."], "caution": "Some of these results are doubtful; see the notes after them.", "structure": {"cell": {"a": 13.252, "b": 3.668, "c": 5.192, "beta": 101.78}, "sites": [["Mn", "2a", 0, 0, 0], ["Ni", "2c", 0, 0, 0.5], ["Ni", "4i", 0.1992, 0, 0.5998], ["Ni", "4i", 0.4002, 0, 0.2047], ["Rh", "4i", 0.2015, 0, 0.1037], ["Rh", "4i", 0.4005, 0, 0.6863]], "relaxed_in": "r²SCAN", "starting_structure": "a calculated one from the Alexandria database"}, "values": {"sites": {"Mn": {"Vzz_1e21_V_per_m2": 1.5, "asymmetry": 0.85, "Vzz_axis": "at 28° to its shortest bond (to Ni)", "isotope": "55Mn", "quadrupole_coupling_size_MHz": 12.0, "highest_NQR_line_MHz": 3.24}, "Ni1": {"Vzz_1e21_V_per_m2": -2.33, "asymmetry": 0.12, "isotope": "61Ni", "quadrupole_coupling_size_MHz": 9.11, "highest_NQR_line_MHz": 4.57}, "Ni2": {"Vzz_1e21_V_per_m2": -2.68, "asymmetry": 0.15, "isotope": "61Ni", "quadrupole_coupling_size_MHz": 10.5, "highest_NQR_line_MHz": 5.27}, "Ni3": {"Vzz_1e21_V_per_m2": -0.77, "asymmetry": 0.44, "isotope": "61Ni", "quadrupole_coupling_size_MHz": 3.03, "highest_NQR_line_MHz": 1.56}, "Rh1": {"Vzz_1e21_V_per_m2": -1.83, "asymmetry": 0.48}, "Rh2": {"Vzz_1e21_V_per_m2": -0.8, "asymmetry": 0.51}}}, "ground_state": {"method": "r²SCAN", "program": "our DFT code", "energy_above_hull_meV_per_atom": 58, "magnetic_order": "ferromagnetic"}, "notes_on_the_results": {"notes": ["By Löwdin's projections, Mn's d orbitals hold 5.61 electrons, and dxy + dx²−y² − (dxz + dyz)/2 − dz² is +0.01, with z along the axis of Vzz. These counts move charge from anions to cations, so they compare only between sites with like neighbours, and to about 0.03 electron. A positive imbalance makes Vzz more positive, but uneven p orbitals, which aren't counted, often outweigh it.", "The gradient at Ni1, Ni2 and Ni3 is less sure than the known error says. In our repeats of gradients over 0.3 × 10²¹ V/m² that passed our other checks, our DFT code's and VASP's sizes differed by over a quarter at 17 of 48 sites of Ni and 12 of 44 of Ir, against 4% of all others.", "At Ni1, Ni2, Ni3, Rh1 and Rh2, a coarser mesh of k-points may change the gradient by up to a quarter, or by 0.04 × 10²¹ V/m² where it is small.", "Where the asymmetry is near 1, Vzz's sign and axis say little.", "The remaining notes are on the crystal's structure and ground state.", "The ground state leaves out spin–orbit coupling, which is strong on Rh, and can change or remove the moments, and with them the order and any gap."]}, "run_times": {"this_property": ["Our DFT code, r²SCAN single point with electric field gradients, 2 runs (10 atoms, spin-polarised): 1.8 min (1,600 k-points) and 11 min (3,600 k-points) on 16 vCPUs.", "Our DFT code, r²SCAN single point (10 atoms, 756 k-points, spin-polarised): 2.0 min on 16 vCPUs (Intel Xeon).", "Together these used 4.0 vCPU-hours."]}}